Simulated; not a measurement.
{"formula": "CuTe", "space_group": "Pmmn", "property": "relaxed structure and ground state", "method": {"name": "optB88-vdW", "program": "VASP 6.6.1", "in_general": "The crystal is relaxed with density functional theory in VASP, a plane-wave PAW code, using optB88-vdW, a nonlocal van der Waals functional, with spin. DFT starts from a learned potential's guess (PET-MAD or PET-OMat) where that lies near the starting structure, and from the starting structure too where the guess goes far. A few collinear magnetic orders are tried wherever a moment survives, and the relaxation keeps the starting symmetry unless such an order lowers it. All this is at 0 K, for perfectly ordered crystals, without zero-point energy, spin–orbit coupling or a Hubbard U. VASP gives the energies, forces and stresses, and our own optimiser moves the atoms and the cell, with the stress corrected for the finite cutoff."}, "values": {"volume_Å3_per_atom": 23.46, "density_g_per_cm3": 6.76, "formation_energy_eV_per_atom": -0.039, "band_gap_eV": 0.0, "magnetic_order": "none"}, "structure": {"origin_choice": 2, "cell": {"a": 3.252, "b": 4.015, "c": 7.187}, "sites": [["Cu", "2a", 0.25, 0.25, 0.0385], ["Te", "2b", 0.25, 0.75, 0.2727]], "relaxed_in": "optB88-vdW", "starting_structure": "a measured one from the Crystallography Open Database", "before_relaxation": {"space_group": "Pmmn", "origin_choice": 2, "cell": {"a": 3.155, "b": 4.092, "c": 6.956}, "sites": [["Cu", "2a", 0.25, 0.25, 0.0473], ["Te", "2b", 0.25, 0.75, 0.2787]]}}, "measured": ["Measured at an unlisted temperature: a = 3.155 Å, b = 4.092 Å and c = 6.956 Å (Pertlik, Mineralogy and Petrology 71, 149, 2001; COD 1526237). The relaxed volume is 4.5% larger. In the measured cell, the relaxed fractional coordinates put every atom within 0.07 Å of its measured place."], "notes_on_the_results": {"notes": ["Relaxed CuTe: space group Pmmn, 4 atoms in the primitive cell, 23.46 Å³ per atom, 6.76 g/cm³", "Neighbours: Cu has 4 Te (2 at 2.62 and 2 at 2.76 Å) and 6 Cu (4 at 2.64 and 2 at 3.25 Å). Te has 4 Cu (2 at 2.62 and 2 at 2.76 Å).", "The strongest bonds, judged by their lengths, form layers, and the shortest contact between those is Te–Te at 4.17 Å.", "Formation energy: −0.039 eV per atom, from fcc Cu (space group Fm-3m) and trigonal Te (space group P3_121).", "Magnetism: no moments. No lower state came from starting with parallel spins.", "Band gap (optB88-vdW): none, so it is a metal. The density of states at the Fermi level, averaged over about 0.1 eV, is 0.37 per eV per atom."]}, "run_times": {"this_calculation": ["VASP, optB88-vdW single point, 3 runs (4 atoms, light settings): from 23 s (48 k-points, spin-polarised) to 27 s (252 k-points, spin-polarised) on 16 vCPUs (AMD EPYC), summing to 73 s.", "The learned potential PET-OMat, finite-difference Hessian to precondition DFT's relaxation, 2 runs (4 atoms): 8 to 11 s each on 4 vCPUs (AMD EPYC).", "VASP, optB88-vdW relaxation, 2 runs (4 atoms, 5 steps): 1.8 min (210 k-points) and 3.7 min (1,188 k-points) on 16 vCPUs (AMD EPYC).", "VASP, optB88-vdW single point with band energies (4 atoms, 448 k-points, bands at 240 k-points): 57 s on 16 vCPUs (AMD EPYC).", "Together these used 2.1 vCPU-hours."]}}